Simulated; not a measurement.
{"formula": "Na2PmAcTe4", "space_group": "P2/m", "property": "relaxed structure and formation energy", "method": {"name": "r²SCAN+rVV10", "program": "our DFT code", "known_error": "On compounds with a large volume per atom in our tests, it missed measured formation enthalpies by 0.06 eV per atom and volumes by 1.7% on average."}, "notes": ["A learned potential took the relaxation's first steps, and DFT finished it. No distortion of lower symmetry was looked for, except any that an order of spins or orbitals brings, so the crystal may be unstable against one.", "The values with spin–orbit coupling rest on a further run, with no atom moved. All the others leave it out. In our tests on six compounds, our DFT code and VASP differed by 0.01 eV per atom on average in the coupling's effect on the formation energy.", "The hull is built from a list of measured and predicted phases of these elements, in the same method. Most of those were relaxed by a learned potential and then loosely by DFT, which in a few left the potential's cell as it was.", "The density takes Pm's mass number as 145.", "A label such as Na1 counts that element's sites, in the structure's order.", "The formation energy is relative to bcc Na, double hcp Pm, fcc Ac and trigonal Te.", "Our list of phases has no other structure of this formula, so none was compared.", "Pm is calculated as trivalent, with its 4f electrons held in the core, so their moment and levels are left out. Its PAW file is pslibrary's, regenerated with an added f projector that was set by agreement with VASP.", "Holding 4f in the core leaves false steps in formation energy from one lanthanide to the next. The energy above the hull mostly cancels these steps. A frozen 4f shell overstates the lanthanides' contraction. In our r²SCAN tests against measured cells, insulators' volumes were typically 2% too large with Pr or Nd and 1 to 2% too small with Dy to Tm, against 0.5% too large with Y, La or Lu.", "Promethium and actinium have no stable isotopes, so this crystal is radioactive.", "The gap in r²SCAN+rVV10 is typically 20 to 30% too narrow, by our tests.", "With spin–orbit coupling a gap in r²SCAN+rVV10 is usually too narrow, so it needn't be nearer the real one than the gap without.", "Its values with spin–orbit coupling are our DFT code's without it, plus the changes that VASP finds in r²SCAN, since our DFT code can't add it with our PAW files that hold 4f electrons in the core."], "structure": {"cell": {"a": 7.902, "b": 4.617, "c": 8.014, "beta": 109.7}, "sites": [["Na", "1a", 0, 0, 0], ["Na", "1f", 0, 0.5, 0.5], ["Pm", "1e", 0.5, 0.5, 0], ["Ac", "1g", 0.5, 0, 0.5], ["Te", "2m", 0.2565, 0, 0.7632], ["Te", "2n", 0.2496, 0.5, 0.2378]], "relaxed_in": "r²SCAN+rVV10", "before_relaxation": {"source": "a calculated one from the Alexandria database", "space_group": "P2/m", "cell": {"a": 8.02, "b": 4.655, "c": 8.071, "beta": 109.55}, "sites": [["Na", "1a", 0, 0, 0], ["Na", "1f", 0, 0.5, 0.5], ["Pm", "1e", 0.5, 0.5, 0], ["Ac", "1g", 0.5, 0, 0.5], ["Te", "2m", 0.2604, 0, 0.7643], ["Te", "2n", 0.2537, 0.5, 0.2395]]}}, "values": {"formation_energy_eV_per_atom": -1.606, "energy_above_hull_meV_per_atom": 9, "band_gap_eV": 1.66, "gap_is_direct": false, "least_direct_gap_eV": 1.69, "density_g_per_cm3": 5.6, "volume_Å3_per_atom": 34.41, "magnetic_order_without_4f_moments": "none", "formation_energy_with_spin_orbit_eV_per_atom": -1.588, "band_gap_with_spin_orbit_eV": 1.4, "least_direct_gap_with_spin_orbit_eV": 1.42, "dimensions_of_bonding": 3, "is_polar": false, "nearest_neighbours_Å": {"Pm–Te": 3.18, "Na–Te": 3.21, "Ac–Te": 3.3}, "neighbours": {"Na1": "6 Te at 3.21 Å [NaTe₆ octahedron]", "Na2": "6 Te (4 at 3.32 and 2 at 3.33 Å) [NaTe₆ octahedron]", "Pm": "6 Te (2 at 3.18 and 4 at 3.19 Å) [PmTe₆ octahedron]", "Ac": "6 Te at 3.30 Å [AcTe₆ octahedron, angles 87 to 93°]", "Te1": "2 Pm at 3.19 Å, 3 Na (1 at 3.21 and 2 at 3.32 Å) and 1 Ac at 3.30 Å", "Te2": "1 Pm at 3.18 Å, 3 Na (2 at 3.21 and 1 at 3.33 Å) and 2 Ac at 3.30 Å"}, "lowest_mixture_of_other_formulas": [{"formula": "NaAcTe2", "space_group": "R-3m", "share_of_atoms": 0.5, "formation_energy_eV_per_atom": -1.651, "structure_is_by_analogy": true}, {"formula": "NaPmTe2", "space_group": "R-3m", "share_of_atoms": 0.5, "formation_energy_eV_per_atom": -1.58, "structure_is_by_analogy": true}], "energy_above_that_mixture_meV_per_atom": 9}, "notes_on_the_results": {"notes": ["Through its 6 Te, Na1 shares edges with 6 Na, 4 Pm and 2 Ac, and corners with 6 Ac. Through its 6 Te, Na2 shares edges with 6 Na, 2 Pm and 4 Ac, and corners with 6 Pm. Through its 6 Te, Pm shares edges with 6 Na, 2 Pm and 4 Ac, and corners with 6 Na. Through its 6 Te, Ac shares edges with 6 Na, 4 Pm and 2 Ac, and corners with 6 Na.", "No moments survive from a start with parallel spins.", "The band gap is indirect, from a point near k = (0.04, 0.03, −0.16) to the zone-boundary point k = (0.5, 0.5, −0.5). The least direct gap lies at Γ. Here k is in the reciprocal axes of the conventional cell.", "In VASP's r²SCAN, the gap with spin–orbit coupling is 1.43 eV, against 1.69 eV without it. Its band edges weren't searched for again with spin–orbit coupling, so its gap with that may be too wide."]}, "run_times": {"relaxation_and_ground_state": ["The learned potential PET-OMat, first guess at the structure, which DFT may not use (8 atoms): 5 s on 4 vCPUs (AMD EPYC).", "Our DFT code, r²SCAN+rVV10 single point, 2 runs (8 atoms): 66 s (128 k-points) and 67 s (32 k-points, spin-polarised) on 4 vCPUs (Intel Xeon).", "Our DFT code, r²SCAN+rVV10 relaxation (8 atoms, 32 k-points, 6 steps): 2.6 min on 4 vCPUs (Intel Xeon).", "Our DFT code, r²SCAN+rVV10 single point with band energies (8 atoms, 32 k-points, bands at 96 k-points): 16 s on 16 vCPUs (Intel Xeon).", "Our DFT code, r²SCAN+rVV10 single point with band energies, 3 runs (8 atoms, 32 k-points): from 24 s (bands at 21 k-points) to 36 s (bands at 11 k-points) on 4 vCPUs (Intel Xeon), summing to 89 s."]}}